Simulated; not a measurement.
{"formula": "Ba2HfSe3S", "space_group": "Immm", "property": "relaxed structure and formation energy", "method": {"name": "r²SCAN+rVV10", "program": "dft", "known_error": "On compounds with a large volume per atom in our tests, it missed measured formation enthalpies by 0.06 eV per atom and volumes by 1.7% on average. Its competing phases and elements may have used one too. Put on one zero, their energies agreed within 0.13 meV per atom in nine of ten, but about one magnetic run in fifty ended in another state."}, "notes": ["A learned potential took the relaxation's first steps, and DFT finished it. No distortion of lower symmetry was looked for, except any that an order of spins or orbitals brings, so the crystal may be unstable against one.", "The values with spin–orbit coupling rest on a further run, with no atom moved. All the others leave it out.", "The hull is built from a list of measured and predicted phases of these elements, in the same method. Most of those were relaxed by a learned potential and then loosely by DFT, which in a few left the potential's cell as it was.", "In our tests the cohesive energies of 22 transition metals missed by 0.4 eV per atom on average, and a compound carries its elements' errors in proportion.", "A label such as Se1 counts that element's sites, in the structure's order.", "The formation energy is relative to bcc Ba, hcp Hf, trigonal Se and orthorhombic S₈.", "Our list of phases has no other structure of this formula, so none was compared."], "caution": "Some of these results are doubtful; see the notes after them.", "values": {"formation_energy_eV_per_atom": -2.127, "energy_above_hull_meV_per_atom": 24, "cohesive_energy_eV_per_atom": 5.32, "band_gap_eV": 0.93, "gap_is_direct": false, "least_direct_gap_eV": 0.99, "density_g_per_cm3": 5.78, "volume_Å3_per_atom": 29.63, "magnetic_order": "none", "formation_energy_with_spin_orbit_eV_per_atom": -2.126, "band_gap_with_spin_orbit_eV": 0.85, "least_direct_gap_with_spin_orbit_eV": 0.85, "dimensions_of_bonding": 3, "is_polar": false, "nearest_neighbours_Å": {"Hf–S": 2.47, "Hf–Se": 2.57, "Ba–Se": 3.2}, "neighbours": {"Ba": "7 Se (1 at 3.20, 2 at 3.38 and 4 at 3.58 Å) and 2 S at 3.45 Å", "Hf": "2 S at 2.47 Å and 4 Se (2 at 2.57 and 2 at 2.69 Å) [HfS₂Se₄ octahedron]", "Se1": "2 Hf at 2.57 Å (180° apart) and 4 Ba at 3.38 Å", "Se2": "1 Hf at 2.69 Å and 5 Ba (1 at 3.20 and 4 at 3.58 Å)", "S": "2 Hf at 2.47 Å (180° apart) and 4 Ba at 3.45 Å"}, "lowest_mixture_of_other_formulas": [{"formula": "Ba2HfSe2S2", "space_group": "I4/mmm", "share_of_atoms": 0.5, "formation_energy_eV_per_atom": -2.219, "structure_is_from": "Alexandria"}, {"formula": "Ba4HfSe6", "space_group": "R-3c", "share_of_atoms": 0.262, "formation_energy_eV_per_atom": -2.208, "structure_is_from": "our own calculations"}, {"formula": "BaHfSe3", "space_group": "Pnma", "share_of_atoms": 0.238, "formation_energy_eV_per_atom": -1.942, "structure_is_from": "our own calculations"}], "energy_above_that_mixture_meV_per_atom": 24}, "structure": {"cell": {"a": 4.93, "b": 5.135, "c": 16.386}, "sites": [["Ba", "4i", 0, 0, 0.3592], ["Hf", "2a", 0, 0, 0], ["Se", "2d", 0.5, 0, 0.5], ["Se", "4i", 0, 0, 0.1641], ["S", "2b", 0, 0.5, 0.5]], "relaxed_in": "r²SCAN+rVV10", "before_relaxation": {"source": "a calculated one from the Alexandria database", "space_group": "Immm", "cell": {"a": 4.969, "b": 5.193, "c": 16.566}, "sites": [["Ba", "4i", 0, 0, 0.3589], ["Hf", "2a", 0, 0, 0], ["Se", "2d", 0.5, 0, 0.5], ["Se", "4i", 0, 0, 0.1635], ["S", "2b", 0, 0.5, 0.5]]}}, "notes_on_the_results": {"notes": ["Through its 7 Se and 2 S, Ba shares faces with 5 Ba and 4 Hf, edges with 4 Ba, and corners with 8 Ba and 1 Hf. Through its 4 Se and 2 S, Hf shares faces with 8 Ba, and corners with 2 Ba and 4 Hf (Hf–S/Se–Hf 180°).", "No moments survive from a start with parallel spins.", "The band gap is indirect, from the zone-boundary point k = (0.5, 0.5, 0) to Γ. The least direct gap lies at Γ. Here k is in the reciprocal axes of the conventional cell.", "At its size, the gap in r²SCAN+rVV10 is typically 20 to 40% too narrow, by our tests, and can be under half the real one."]}, "run_times": {"relaxation_and_ground_state": ["The learned potential PET-MAD, first guess at the structure, which DFT may not use (7 atoms): 9 s on 4 vCPUs (Intel Xeon).", "r²SCAN+rVV10 single point, 3 runs (7 atoms): from 9 s (64 k-points) to 16 s (192 k-points) on 4 vCPUs (AMD EPYC), summing to 36 s.", "r²SCAN+rVV10 relaxation (7 atoms, 120 k-points, 5 steps): 9 s on 16 vCPUs (AMD EPYC).", "r²SCAN+rVV10 single point with band energies (7 atoms, 144 k-points, bands at 110 k-points): 12 s on 16 vCPUs (AMD EPYC).", "r²SCAN+rVV10 single point with band energies (7 atoms, 144 k-points, bands at 9 k-points): 10 s on 4 vCPUs (AMD EPYC).", "r²SCAN+rVV10+SOC single point with band energies (7 atoms, 64 k-points, bands at 9 k-points): 8 s on 16 vCPUs (AMD EPYC).", "Together these used 11 vCPU-minutes."]}}